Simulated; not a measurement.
{"formula": "YSc2N3", "space_group": "Immm", "property": "infrared spectrum", "method": {"name": "r²SCAN, from the harmonic vibrations at Γ and the Born charges", "program": "dft", "known_error": "In our tests of r²SCAN on 200 measured infrared and Raman lines of 41 crystals, half of the frequencies were within 1.6% and nine in ten within 7%, soft ones worst, but no intensity was compared with a measurement."}, "notes": ["By symmetry, the optical modes are 2Ag + 2B2g + 2B3g, seen in Raman spectra alone; and 3B1u + 3B2u + 3B3u, seen in infrared spectra alone.", "Only a few kinds of bond are examined in naming a mode's motion, so it may also stretch others.", "The lines are at their harmonic, transverse frequencies. Stability away from Γ wasn't calculated. Intensities are areas, averaged over directions and for a mole of the formula as it's written. A relative one has the largest as 100, and is null where symmetry forbids the line. Brackets give the direction of the field that is absorbed. Only the main shares of the kinetic energy are given."], "caution": "Some of these results are doubtful; see the notes after them.", "structure": {"cell": {"a": 3.27, "b": 4.663, "c": 9.843}, "sites": [["Y", "2a", 0, 0, 0], ["Sc", "4i", 0, 0, 0.3315], ["N", "2d", 0.5, 0, 0.5], ["N", "4j", 0.5, 0, 0.1762]], "relaxed_in": "r²SCAN", "starting_structure": "a calculated one from the Alexandria database"}, "values": {"infrared_active_lines": 9, "strongest_line_cm-1": 226, "its_intensity_km_per_mol": 4237, "total_intensity_km_per_mol": 14118, "highest_polar_longitudinal_frequency_cm-1": 631, "lines": [{"frequency_cm-1": 147, "symmetry": "B3u (∥ a)", "relative_intensity": 79, "raman_active": false, "kinetic_energy": "N 72%, Sc 28%", "motion": "stretches Sc–N"}, {"frequency_cm-1": 166, "symmetry": "B2u (∥ b)", "relative_intensity": 87, "raman_active": false, "kinetic_energy": "N 72%, Sc 28%", "motion": "stretches Sc–N"}, {"frequency_cm-1": 196, "symmetry": "B3u (∥ a)", "relative_intensity": 10, "raman_active": false, "kinetic_energy": "Y 59%, Sc 25%, N 16%"}, {"frequency_cm-1": 205, "symmetry": "B2g", "relative_intensity": null, "raman_active": true, "kinetic_energy": "Sc 99%"}, {"frequency_cm-1": 226, "symmetry": "B1u (∥ c)", "relative_intensity": 100, "raman_active": false, "kinetic_energy": "N 80%, Y 17%", "motion": "stretches Sc–N"}, {"frequency_cm-1": 234, "symmetry": "B3g", "relative_intensity": null, "raman_active": true, "kinetic_energy": "Sc 87%", "motion": "stretches Sc–N"}, {"frequency_cm-1": 272, "symmetry": "B2u (∥ b)", "relative_intensity": 6, "raman_active": false, "kinetic_energy": "Y 59%, Sc 30%"}, {"frequency_cm-1": 308, "symmetry": "B1u (∥ c)", "relative_intensity": 7, "raman_active": false, "kinetic_energy": "Sc 54%, Y 43%"}, {"frequency_cm-1": 351, "symmetry": "Ag", "relative_intensity": null, "raman_active": true, "kinetic_energy": "Sc 100%"}, {"frequency_cm-1": 402, "symmetry": "B3u (∥ a)", "relative_intensity": 26, "raman_active": false, "kinetic_energy": "N 93%", "motion": "stretches Sc–N and Y–N"}, {"frequency_cm-1": 453, "symmetry": "B2g", "relative_intensity": null, "raman_active": true, "kinetic_energy": "N 99%", "motion": "stretches Y–N and Sc–N"}, {"frequency_cm-1": 457, "symmetry": "B3g", "relative_intensity": null, "raman_active": true, "kinetic_energy": "N 87%"}, {"frequency_cm-1": 510, "symmetry": "B2u (∥ b)", "relative_intensity": 13, "raman_active": false, "kinetic_energy": "N 97%", "motion": "stretches Y–N"}, {"frequency_cm-1": 538, "symmetry": "B1u (∥ c)", "relative_intensity": 5, "raman_active": false, "kinetic_energy": "N 98%", "motion": "stretches Sc–N"}, {"frequency_cm-1": 557, "symmetry": "Ag", "relative_intensity": null, "raman_active": true, "kinetic_energy": "N 100%", "motion": "stretches Y–N and Sc–N"}]}, "ground_state": {"method": "r²SCAN", "program": "dft", "energy_above_hull_meV_per_atom": 62, "magnetic_order": "none"}, "notes_on_the_results": {"notes": ["The second strongest line, at 166 cm⁻¹, is 87% as strong as the strongest, so a small error could make them change places.", "The Born charges, as means over directions and each element's atoms, are 4.47 for Y, 4.12 for Sc and −4.23 for N.", "The remaining notes are on the crystal's structure and ground state.", "In r²SCAN, a gap as narrow as this crystal's is often half the real one, or less."]}, "run_times": {"this_property": ["r²SCAN DFPT Γ-point phonons, permittivity and Born charges with their ground state (6 atoms, 320 k-points, 2,160-point k-mesh for the density and further k-points of its own for the field's response): 1.9 min on 16 vCPUs (Intel Xeon)."]}}